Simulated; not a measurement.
{"formula": "Ba5Ag6", "space_group": "Cmmm", "property": "optical response and colour of a metal", "method": {"name": "r²SCAN", "program": "dft", "known_error": "In our tests on 21 metals, its reflectance near 633 nm missed the measured one by 4 percentage points in the median, but by 19 to 28 in copper, TiN and AuAl₂, and in an earlier test by 38 in VN."}, "notes": ["The spectrum is that of independent particles, without local fields or spin–orbit coupling. The free electrons' damping isn't calculated, but taken as 0.1 eV. The transitions between bands are smeared by 0.1 eV, and their lifetimes, which would smooth peaks and dips, are left out.", "A reflectance is a flat surface's at normal incidence, and the colour is that of its mirror reflection in daylight. They and ε are means over polarisations. The film is free-standing and has that mean ε, and the sunlight is AM1.5G. The sphere is far smaller than the wavelength, and a value for a range is a mean over photon energy.", "r²SCAN puts the filled d bands of Ag too high, so any transitions from them begin too low, in a true metal by some tenths of an eV.", "The lowest plasmon is taken as the first energy at which ε₁ rises through zero with an ε₂ under 2, or under 5 if that zero is sharp. The strongest peak of energy loss can lie far higher."], "values": {"unscreened_plasma_energy_of_free_electrons_eV": 2.8, "least_unscreened_plasma_energy_over_polarisations_eV": 2.18, "polarisation_of_plasmon_and_onset": "along a", "lowest_plasmon_eV": 7.51, "interband_onset_eV": null, "reflectance_percent": {"450 nm": 49, "550 nm": 58, "633 nm": 56, "650 nm": 56}, "permittivity_at_633_nm": {"ε1": -5.5, "ε2": 11}, "interband_ε2": {"0.5 eV": 42, "0.75 eV": 28, "1 eV": 26, "1.25 eV": 24, "1.5 eV": 15, "2 eV": 11, "3 eV": 4.4, "5 eV": 2.9}, "plasmonic_quality_−ε1/ε2_at_633_nm": 0.49, "colour_CIELAB": {"L*": 80, "a*": -2, "b*": 7, "C*": 8}, "sunlight_absorbed_by_an_opaque_piece_percent": 42, "daylight_through_a_10_nm_film_percent": 44, "width_of_hyperbolic_range_eV": 0.0, "absorption_of_a_small_sphere_in_water_um2_per_um3": {"400 to 700 nm": 40, "700 to 1350 nm": 8.0}, "mean_interband_ε2_from_800_to_2500_nm": 25}, "structure": {"cell": {"a": 4.855, "b": 34.224, "c": 4.615}, "sites": [["Ba", "2a", 0, 0, 0], ["Ba", "4i", 0, 0.3869, 0], ["Ba", "4j", 0, 0.1981, 0.5], ["Ag", "4i", 0, 0.2743, 0], ["Ag", "4j", 0, 0.0852, 0.5], ["Ag", "4j", 0, 0.4595, 0.5]], "relaxed_in": "r²SCAN", "starting_structure": "a calculated one from the Alexandria database"}, "ground_state": {"method": "r²SCAN", "program": "dft", "energy_above_hull_meV_per_atom": 10, "magnetic_order": "none"}, "notes_on_the_results": {"notes": ["The free electrons' plasma energy is 2.80 eV (3.4 along a, 2.2 along b and 2.8 along c). The plasmon is given for light polarised along a, where the crystal conducts best. That polarisation's ε₁ first rises through zero at 4.36 eV, but with an ε₂ of 2.4 that is too damped to count as a plasmon. With such a loss a zero counts only if its width is under a fifth of its energy, and this one's width is 2.09 eV. The lowest zero that is sharp, or has little loss, is the plasmon at 7.51 eV. By axis, the lowest plasmons are: 7.51 eV (a zero at 4.36 eV is too damped) along a, 7.37 eV (a zero at 4.35 eV is too damped) along b and 7.45 eV (a zero at 3.20 eV is too damped) along c.", "Up to 8 eV, the mean ε₂ of the transitions between bands has a local peak of 3.7 at 5.6 eV. For light polarised along a, the ε₂ of the transitions between bands is already over 1 at 0.3 eV, the lowest energy that is looked at, so no onset is given. A clear window, in which it stays under 1 just above the plasmon, is looked for only where the plasmon lies under 5 eV.", "At 633 nm, by axis, ε is −7.0 + 12i along a, −7.3 + 12i along b and −2.3 + 10i along c. Depending on the polarisation, it reflects 60% along a, 61% along b and 48% along c, a contrast of 13 points.", "Between 0.5 and 5 eV, a small sphere of it in water absorbs with its most prominent peak at 3.68 eV, where its cross-section for each volume is 85 μm² per μm³ and ε is −1.8 + 3.1i for the polarisation that absorbs most. The sphere's plasmon needs ε₁ near −3.5 and a small ε₂.", "From 3.21 eV to 3.50 eV, ε₁ is negative for one polarisation and positive for another, and that is the widest of several such stretches. But to count as hyperbolic it has to be larger in size than ε₂ in both, and no such range is 0.05 eV wide. Within that stretch it comes nearest at 3.28 eV, where ε is −2.7 + 3.5i along a, −1.9 + 4.1i along b and 0.21 + 4.7i along c."]}, "run_times": {"this_property": ["r²SCAN single point with independent-particle optics (11 atoms, 168 k-points, 84-point k-mesh for the optics, 211 bands, k·p interpolation between the k-points): 2.7 min on 4 vCPUs (AMD EPYC)."]}}